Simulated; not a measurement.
{"formula": "Y0.5Gd1.5O3", "space_group": "Ia-3", "property": "random alloy", "of": {"alloy": "(Y1-xGdx)2O3", "x": 0.75}, "method": {"name": "r²SCAN on a special quasirandom cell of 40 atoms, at 0 K and without the entropy of mixing; the gap is HSE06's without spin–orbit coupling, from that cell's highest filled level to its lowest empty one", "program": "The DFT code, and icet 4.0 for the arrangement"}, "notes": ["The gap is that of one small arrangement, whose outermost levels may lie on a few atoms, so it can differ in a larger cell.", "r²SCAN can choose the wrong magnetic order for an end member, or give one to a crystal that really has none.", "The cell holds only 4 Y atoms, so it is a rough stand-in for a random alloy.", "The distances are means over each shared site's 6 nearest atoms.", "Y is spread evenly over 2 kinds of site, though real atoms may prefer one.", "The formation energy is relative to ferromagnetic hcp Gd, hcp Y (ferromagnetic in r²SCAN, unlike the real metal; the moments lower it by about 40 meV per atom) and O₂ molecules."], "values": {"band_gap_eV": 5.27, "mixing_energy_meV_per_atom": 1.5, "interaction_parameter_eV_per_shared_site": 0.019, "formation_energy_eV_per_atom": -3.758, "net_spin_moment_μB_per_atom": 0.0, "mean_sizes_of_spin_moments_in_atomic_spheres_μB": {"Gd": 6.85}, "density_g_per_cm3": 7.02, "volume_Å3_per_atom": 15.54, "volume_above_vegards_law_percent": 0.0, "mean_nearest_neighbour_distances_Å": {"Y–O": 2.29, "Gd–O": 2.32}}, "structure": {"cell": {"a": 10.752}, "sites": [[{"Y": 0.25, "Gd": 0.75}, "8a", 0, 0, 0], [{"Y": 0.25, "Gd": 0.75}, "24d", 0.2817, 0, 0.25], ["O", "48e", 0.0991, 0.1408, 0.6294]], "relaxed_in": "r²SCAN", "starting_structure": "one between the relaxed Y2O3 and Gd2O3, both begun in the structure of Y2O3, which is a measured one from the Crystallography Open Database"}, "ground_state": {"method": "r²SCAN", "program": "dft", "energy_above_hull_meV_per_atom": 1}, "notes_on_the_results": {"notes": ["The cell's spins were started in the ferrimagnetic order that was found for Gd2O3. No other start was tried, so a lower state may exist, and a real alloy's spins may be disordered. The mixing energy is taken from each end member's own lowest state, which for Y2O3 has no moments.", "The structure is the supercell's average, in Y2O3's symmetry, and the atoms lie up to 0.04 Å from its sites. A learned potential took the relaxation's first steps, and DFT finished it.", "Another structure of this formula, one from the Materials Project in space group R-3, lies 13 meV per atom above the crystal."], "on_the_method": {"known_error": "In our tests on crystals other than halides to which it gave 4 to 6 eV, HSE06 missed 14 measured band gaps by 0.4 eV on average, nearly always too narrow, and 28 edges of absorption by as much, either way."}}, "run_times": {"this_property": ["The learned potential PET-MAD, first guess at the structure, which DFT may not use (40 atoms): 13 s on 4 vCPUs (AMD EPYC).", "r²SCAN single point, 3 runs (40 atoms): from 15 s (4×4×4 k-mesh) to 1.8 min (16 k-points, spin-polarised, light settings) on 4 vCPUs, summing to 3.0 min.", "r²SCAN single point, 59 runs (spin-polarised): from 18 s (40 atoms, 3×3×3 k-mesh, light settings) to 3.8 min (40 atoms, 4×4×4 k-mesh) on 16 vCPUs, summing to 94 min.", "r²SCAN relaxation, 3 runs (40 atoms, 3×3×3 k-mesh): from 12 s (4 steps) to 5.7 min (spin-polarised, 4 steps) on 16 vCPUs (AMD EPYC), summing to 7.9 min.", "r²SCAN single point with band energies, 2 runs (40 atoms, 3×3×3 k-mesh): 2 s (bands at 12 k-points) and 3 s (bands at 26 k-points) on one H100 GPU.", "r²SCAN single point with band energies, 4 runs (40 atoms, 4×4×4 k-mesh, spin-polarised): from 1.9 min (bands at 22 k-points) to 8.4 min (bands at 81 k-points) on 16 vCPUs (AMD EPYC), summing to 20 min.", "The learned potential PET-OMat, first guess at the structure, which DFT may not use (40 atoms): 9 s on 4 vCPUs (Intel Xeon).", "The learned potential PET-OMat, relaxations of the shaken end members, with the choice of their supercell (40 atoms): 22 s on 4 vCPUs (AMD EPYC).", "icet and the learned potential PET-OMat, search for a special quasirandom structure, and its relaxation to start DFT from (40 atoms): 47 s on 4 vCPUs (AMD EPYC).", "HSE06 single point with band energies (40 atoms, 2×2×2 k-mesh, bands at 1 k-point, spin-polarised): 8.1 min on 32 vCPUs (Intel Xeon).", "Together these used 37 vCPU-hours and 5 s of an H100.", "Its runs, timed or not, include those on its pure end members."]}}